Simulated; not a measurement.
{"formula": "Na3PuTi2Te6", "space_group": "C2/m", "property": "Bader charges", "method": {"name": "r²SCAN+rVV10, with Bader's analysis of the density", "program": "our DFT code", "known_error": "In our tests on over 100 crystals, our DFT code's and VASP's mean charges of an element differed by 0.01 e in the median, and by about 0.3 e at most, in perchlorates, where our DFT code's match a calculation with all the electrons."}, "notes": ["A Bader charge is not an oxidation state: in a salt it's usually smaller, and in an alloy it also counts how the atoms share the space.", "Our own script averages the atoms' charges, and gives any maximum of the density on a bond between two like atoms of a non-metal or metalloid to those atoms.", "Electrons between the atoms, as in an electride, count as an atom's unless the density has a maximum there.", "The values leave out spin–orbit coupling.", "The remaining notes are on the crystal's structure and ground state.", "A partly filled 5f shell has several states in r²SCAN, and a calculation can end in one that is up to 0.1 eV per atom above the lowest, with another gap and another ranking of the magnetic orders. In our tests, r²SCAN's volumes for metals with moments on plutonium ran from 6% too small to 10% too large.", "The ground state's moments on plutonium are the spins alone, without the orbital moments that spin–orbit coupling brings. The real moments on plutonium, and their order, may be quite different, and in many such metals they vanish.", "DFT can miss strong correlation in the 5f bands of plutonium, so the real states at the Fermi level may be quite different.", "r²SCAN+rVV10 can give a metal moments that are too large, or that the real one lacks, and can choose the wrong order."], "caution": "The crystal's structure or ground state is in some doubt; see the notes after the results.", "structure": {"cell": {"a": 7.344, "b": 12.612, "c": 7.786, "beta": 107.99}, "sites": [["Na", "2a", 0, 0, 0], ["Na", "4g", 0, 0.3451, 0], ["Pu", "2d", 0, 0.5, 0.5], ["Ti", "4h", 0, 0.1714, 0.5], ["Te", "4i", 0.2125, 0, 0.7175], ["Te", "8j", 0.2406, 0.1776, 0.2746]], "relaxed_in": "r²SCAN+rVV10", "starting_structure": "a calculated one from the Alexandria database"}, "values": {"mean_charges_e": {"Na": 0.85, "Pu": 1.54, "Ti": 1.48, "Te": -1.17}, "mean_basin_volumes_Å3": {"Na": 10.0, "Pu": 22.8, "Ti": 12.3, "Te": 44.3}}, "ground_state": {"method": "r²SCAN+rVV10", "program": "our DFT code", "energy_above_hull_meV_per_atom": 18, "magnetic_order": "ferromagnetic", "kind_of_order_is_decided_in_this_method": false}, "notes_on_the_results": {"notes": ["The remaining notes are on the crystal's structure and ground state.", "The magnetic order is undecided, since the lowest states are too close to rank with confidence.", "The ground state's bands, in r²SCAN+rVV10, touch or overlap only slightly, and that functional can close a real gap.", "Spin–orbit coupling takes the ground state's density of states at the Fermi level from 0.05 to 0.35 per eV per atom."]}, "run_times": {"this_property": ["Our DFT code, r²SCAN+rVV10 single point with Bader charges (12 atoms, 288 k-points, spin-polarised): 5.7 min on 16 vCPUs (Intel Xeon)."]}}